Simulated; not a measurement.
{"formula": "Ra4NpN5", "space_group": "I4", "property": "band gap", "method": {"name": "HSE06, without phonons or spin–orbit coupling, but for the values that name the coupling", "program": "dft", "known_error": "In our three tests on gaps that end in an empty f level, HSE06 without spin–orbit coupling lay 0 to 1.1 eV above the measured optical gap."}, "notes": ["HSE06's band edges were sought on its k-mesh, at points where the ground state's bands lie at or near their edges, and where its own levels pointed to a narrower gap. So a place that symmetry doesn't fix is usually taken from those bands, and is only rough.", "The change that spin–orbit coupling makes to the gap is from HSE06 made self-consistent with it.", "Coordinates of k are in the reciprocal axes of the conventional cell.", "The remaining notes are on the crystal's structure and ground state.", "Nearly all the compounds of Ra from which the hull is built are copies of like elements' compounds, so a missing competing phase is likelier than usual."], "structure": {"cell": {"a": 8.754, "c": 5.716}, "sites": [["Ra", "8c", 0.1011, 0.2963, 0], ["Np", "2a", 0, 0, 0.4844], ["N", "2a", 0, 0, 0.1025], ["N", "8c", 0.0813, 0.2211, 0.5038]], "relaxed_in": "r²SCAN", "starting_structure": "a guess, made by putting other elements into another crystal's structure, with its cell estimated from like compounds, by learned potentials and a fit to DFT's volumes"}, "values": {"band_gap_eV": 1.52, "gap_type": "indirect", "valence_top_at": "near k = (0.42, 0.29, 0)", "conduction_bottom_at": "near k = (1, 0, 0.18)", "least_direct_gap_eV": 2.0, "least_direct_gap_at": "near k = (0.45, 0.31, 0)", "band_gap_with_spin_orbit_eV": 1.39, "least_direct_gap_with_spin_orbit_eV": 1.74}, "ground_state": {"method": "r²SCAN", "program": "dft", "energy_above_hull_meV_per_atom": 36, "band_gap_eV": 0.58, "band_gap_with_spin_orbit_eV": 0.43, "magnetic_order": "none"}, "notes_on_the_results": {"notes": ["The coupling changes the ground state's gap by at most a third, and on average narrows its direct gaps by under a third of the least one, so the bands are taken not to be inverted by it."]}, "run_times": {"this_property": ["HSE06 single point with band energies (10 atoms, 81 k-points, bands at 7 k-points): 13 min on 32 vCPUs (Intel Xeon).", "HSE06+SOC single point with band energies (10 atoms, 81 k-points, bands at 5 k-points): 89 min on 32 vCPUs (Intel Xeon).", "Together these used 54 vCPU-hours."]}}